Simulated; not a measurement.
{"material": "amorphous B₀.₆Ti₀.₄O₁.₇ on GaAs", "family": "amorphous insulators on silicon, germanium and other cubic channels", "design": {"channel": "GaAs", "host": "B", "guest": "Ti", "share": 0.4, "nitrogen": 0}, "what": "one periodic stack of amorphous B₀.₆Ti₀.₄O₁.₇ and GaAs(001), with two interfaces", "formula": "Ga48Ti23As40B34O109", "method": "A stack is periodic, with two abrupt interfaces on GaAs(001), and has no native oxide, interlayer, hydrogen or fixed charge. Both of the channel's faces end in Ga. The insulator has just enough extra anions to take the electrons of the faces' cut bonds. The insulator was melted and quenched between the faces by the learned potential PET-MAD, with every mass set to 25 u, under restraints that keep the channel whole, its back bonds free of anions, the anions apart and the film unpolarised. Then r²SCAN relaxed it for up to about eight steps at one k-point, with the channel's inner planes held, and lined up the two sides by the potentials at their atoms. The insulator's edges are medians over 6 cells of the glass alone, which PET-MAD quenched and r²SCAN relaxed. They are from PBE0 with 1/ε∞ of exact exchange, in one snapshot of PET-MAD's zero-point and 300 K vibrations. The channel's edges are HSE06's at r²SCAN's lattice, with the valence edge raised as spin–orbit coupling raises r²SCAN's. The code is our DFT code, but for the channel's lattice and spin–orbit shift and the glass's ε∞, which are VASP's.", "check_against_measurements": {"summary": "This method failed its check, against internal photoemission from one group on 12 channels and photoemission from seven groups on silicon. Between channels, a change in the insulator's conduction edge over the channel's valence edge was 0.68 eV off (root mean square), where 0.5 was allowed and predicting no change gives 0.70. A change of insulator was 0.69 eV off for electrons, against 0.64, and 0.87 for holes, against 0.92. Without silica, both were about twice as far off as predicting no change. Against internal photoemission, the conduction edges of insulators other than silica lay 0.5 eV too low on silicon, on average, and 0.5 eV too high on germanium. Barriers for holes were 0.7 eV too high on average, and Al₂O₃'s and HfO₂'s on silicon 0.9 to 2.3 eV too high. Nine of the alloy channels weren't compared, SiGe among them. The channel's gap, which the barrier for electrons subtracts, is unchecked, as are the density, the permittivity and the bonds.", "properties": {}}, "caveats": ["The potential feels no long-range field, and it sets where the ions near the interface end up, and so the interface's dipole. Melting eight pairs again in r²SCAN moved their mean barriers by up to 0.7 eV, and the standard errors leave that out.", "A stack has a gap if r²SCAN gives it over 0.3 eV at its one k-point. The others are averaged in, and the mean is unsound if they are the majority.", "By our own rule, a cell is partly crystallised if its cations' strongest Bragg peak is over half a perfect crystal's. Glassy ones have 0.15 to 0.4 of it, and some lie between.", "The hybrid's gaps of these glasses can miss those of real films by about 2 eV either way. Silica's is 9.9 eV against a measured 8.9 (Afanas'ev and Stesmans, 2000)."], "this_stack": {"electron_barrier_ev": 1.746, "hole_barrier_ev": 3.55, "r2scan_gap_at_one_k_point_ev": 1.531}, "mean_of_all_stacks": {"electron_barrier_ev": 1.27, "hole_barrier_ev": 4.026, "percent_with_a_gap": 90.0}, "partly_crystallised": false, "strongest_bragg_peak_of_the_cations": 0.173, "mean_atom_of_the_channel_faces": {"bonds_to_insulator_anions": 2.0, "bonds_to_insulator_cations": 0.062, "bonds_along_the_face": 0.0, "share_with_under_four_bonds": 0.062}, "largest_force_left_ev_angstrom": 0.656, "quench_ps": 14.1, "structure_from_learned_potential": {"lattice_angstrom": [[11.336, 0.0, 0.0], [0.0, 11.336, 0.0], [0.0, 0.0, 34.286]], "sites_fractional": [["Ga", 0.0226, 0.0208, 0.4106], ["Ga", 0.25, 0.2417, 0.4078], ["Ga", 0.0335, 0.508, 0.4142], ["Ga", 0.2334, 0.7446, 0.4196], ["Ga", 0.4756, 0.9898, 0.4136], ["Ga", 0.7223, 0.2665, 0.4225], ["Ga", 0.5175, 0.5346, 0.4109], ["Ga", 0.7447, 0.7443, 0.4027], ["As", 0.1291, 0.3737, 0.3698], ["As", 0.3859, 0.1295, 0.3685], ["As", 0.1247, 0.8715, 0.3725], ["As", 0.3696, 0.6371, 0.3737], ["As", 0.6186, 0.3796, 0.3725], ["As", 0.8677, 0.1395, 0.3788], ["As", 0.6131, 0.8773, 0.3702], ["As", 0.8876, 0.6189, 0.3711], ["Ga", 0.9947, 0.25, 0.3315], ["Ga", 0.252, 0.9996, 0.3313], ["Ga", 0.0013, 0.7503, 0.3302], ["Ga", 0.2547, 0.5024, 0.3308], ["Ga", 0.5045, 0.255, 0.3288], ["Ga", 0.7501, 0.0052, 0.3332], ["Ga", 0.4976, 0.7497, 0.3292], ["Ga", 0.7534, 0.4999, 0.3314], ["As", 0.125, 0.125, 0.2893], ["As", 0.375, 0.375, 0.2893], ["As", 0.125, 0.625, 0.2893], ["As", 0.375, 0.875, 0.2893], ["As", 0.625, 0.125, 0.2893], ["As", 0.875, 0.375, 0.2893], ["As", 0.625, 0.625, 0.2893], ["As", 0.875, 0.875, 0.2893], ["Ga", 0.0, 0.0, 0.248], ["Ga", 0.25, 0.25, 0.248], ["Ga", 0.0, 0.5, 0.248], ["Ga", 0.25, 0.75, 0.248], ["Ga", 0.5, 0.0, 0.248], ["Ga", 0.75, 0.25, 0.248], ["Ga", 0.5, 0.5, 0.248], ["Ga", 0.75, 0.75, 0.248], ["As", 0.125, 0.375, 0.2067], ["As", 0.375, 0.125, 0.2067], ["As", 0.125, 0.875, 0.2067], ["As", 0.375, 0.625, 0.2067], ["As", 0.625, 0.375, 0.2067], ["As", 0.875, 0.125, 0.2067], ["As", 0.625, 0.875, 0.2067], ["As", 0.875, 0.625, 0.2067], ["Ga", 0.0, 0.25, 0.1653], ["Ga", 0.25, 0.0, 0.1653], ["Ga", 0.0, 0.75, 0.1653], ["Ga", 0.25, 0.5, 0.1653], ["Ga", 0.5, 0.25, 0.1653], ["Ga", 0.75, 0.0, 0.1653], ["Ga", 0.5, 0.75, 0.1653], ["Ga", 0.75, 0.5, 0.1653], ["As", 0.125, 0.125, 0.124], ["As", 0.375, 0.375, 0.124], ["As", 0.125, 0.625, 0.124], ["As", 0.375, 0.875, 0.124], ["As", 0.625, 0.125, 0.124], ["As", 0.875, 0.375, 0.124], ["As", 0.625, 0.625, 0.124], ["As", 0.875, 0.875, 0.124], ["Ga", 0.9964, 0.998, 0.0825], ["Ga", 0.2547, 0.2493, 0.084], ["Ga", 0.9953, 0.503, 0.0834], ["Ga", 0.2488, 0.7511, 0.0835], ["Ga", 0.5054, 0.9969, 0.0818], ["Ga", 0.7463, 0.2532, 0.0824], ["Ga", 0.5033, 0.4957, 0.0819], ["Ga", 0.751, 0.7497, 0.0809], ["As", 0.1309, 0.3815, 0.0442], ["As", 0.383, 0.1309, 0.0439], ["As", 0.1159, 0.866, 0.0425], ["As", 0.3797, 0.6281, 0.0423], ["As", 0.6243, 0.3732, 0.0387], ["As", 0.8663, 0.1233, 0.0419], ["As", 0.6327, 0.8774, 0.0373], ["As", 0.8705, 0.6182, 0.0397], ["Ga", 0.0141, 0.2409, 0.0103], ["Ga", 0.242, 0.009, 0.0126], ["Ga", 0.0067, 0.7261, 0.9985], ["Ga", 0.2154, 0.5446, 0.0081], ["Ga", 0.5104, 0.2379, 0.9968], ["Ga", 0.7216, 0.0358, 0.9949], ["Ga", 0.489, 0.7634, 0.0004], ["Ga", 0.7638, 0.4789, 0.9966], ["O", 0.3124, 0.614, 0.5984], ["B", 0.9759, 0.2146, 0.6113], ["Ti", 0.4838, 0.5313, 0.5186], ["O", 0.3735, 0.8692, 0.9861], ["O", 0.5408, 0.4714, 0.8104], ["O", 0.1188, 0.3038, 0.8702], ["B", 0.7764, 0.8137, 0.4818], ["O", 0.0339, 0.7927, 0.6854], ["O", 0.2727, 0.717, 0.4697], ["O", 0.9128, 0.7923, 0.9602], ["O", 0.7054, 0.4797, 0.7625], ["O", 0.2486, 0.15, 0.6547], ["O", 0.903, 0.3152, 0.6074], ["B", 0.2543, 0.0318, 0.4489], ["B", 0.6454, 0.5187, 0.7915], ["Ti", 0.7224, 0.3302, 0.7314], ["B", 0.4411, 0.7541, 0.5678], ["B", 0.3966, 0.3885, 0.7011], ["O", 0.0931, 0.6656, 0.5052], ["B", 0.6091, 0.1429, 0.5513], ["B", 0.0582, 0.7189, 0.5375], ["O", 0.0632, 0.1025, 0.6893], ["O", 0.8864, 0.5019, 0.5784], ["Ti", 0.9031, 0.1621, 0.789], ["O", 0.1696, 0.1, 0.4273], ["O", 0.5256, 0.753, 0.5965], ["B", 0.0606, 0.0693, 0.5642], ["Ti", 0.1921, 0.7559, 0.6833], ["O", 0.2201, 0.8941, 0.8461], ["Ti", 0.226, 0.8717, 0.5902], ["O", 0.3016, 0.8371, 0.919], ["O", 0.9181, 0.628, 0.6328], ["O", 0.8031, 0.9014, 0.5078], ["O", 0.5277, 0.6983, 0.9542], ["B", 0.6776, 0.9958, 0.8047], ["O", 0.998, 0.234, 0.9514], ["Ti", 0.2143, 0.2192, 0.5934], ["O", 0.1245, 0.6203, 0.4363], ["O", 0.4381, 0.335, 0.9613], ["O", 0.273, 0.7914, 0.728], ["O", 0.6632, 0.612, 0.821], ["O", 0.6533, 0.4224, 0.6912], ["O", 0.8447, 0.9143, 0.8679], ["Ti", 0.8911, 0.1038, 0.6948], ["O", 0.8642, 0.3349, 0.5383], ["B", 0.8852, 0.2833, 0.9545], ["O", 0.9638, 0.0841, 0.8417], ["B", 0.8457, 0.0376, 0.854], ["O", 0.1206, 0.784, 0.5638], ["O", 0.5625, 0.1225, 0.5875], ["O", 0.779, 0.057, 0.817], ["O", 0.4103, 0.4628, 0.6694], ["Ti", 0.8069, 0.6299, 0.5436], ["Ti", 0.9194, 0.0114, 0.5053], ["O", 0.611, 0.8756, 0.7108], ["B", 0.6146, 0.6726, 0.6003], ["B", 0.3572, 0.1996, 0.665], ["Ti", 0.2166, 0.4325, 0.8707], ["O", 0.3268, 0.8104, 0.7949], ["B", 0.3375, 0.3356, 0.9406], ["O", 0.2038, 0.6048, 0.6724], ["O", 0.2123, 0.2309, 0.527], ["O", 0.3074, 0.4242, 0.9155], ["O", 0.0574, 0.234, 0.7922], ["Ti", 0.176, 0.9144, 0.8955], ["O", 0.9124, 0.074, 0.7471], ["O", 0.5981, 0.1192, 0.978], ["O", 0.2529, 0.2473, 0.9457], ["O", 0.5907, 0.0555, 0.7865], ["B", 0.5605, 0.1678, 0.7743], ["O", 0.6058, 0.5741, 0.6224], ["B", 0.8837, 0.3782, 0.5749], ["O", 0.9797, 0.4085, 0.4528], ["B", 0.3181, 0.8976, 0.9526], ["O", 0.3556, 0.1452, 0.5834], ["Ti", 0.1116, 0.1607, 0.8475], ["Ti", 0.3841, 0.3594, 0.7854], ["O", 0.7679, 0.4034, 0.4529], ["O", 0.1222, 0.6314, 0.9785], ["O", 0.9475, 0.0057, 0.5662], ["O", 0.7034, 0.7365, 0.8923], ["O", 0.0383, 0.9883, 0.9299], ["B", 0.356, 0.7921, 0.7563], ["O", 0.4081, 0.3954, 0.5286], ["O", 0.7786, 0.7816, 0.6854], ["O", 0.646, 0.5216, 0.5263], ["O", 0.7986, 0.117, 0.8825], ["O", 0.5571, 0.6722, 0.6983], ["B", 0.877, 0.4419, 0.4679], ["O", 0.0479, 0.8021, 0.891], ["O", 0.6751, 0.8783, 0.8135], ["O", 0.1837, 0.0834, 0.8896], ["B", 0.794, 0.1197, 0.9211], ["O", 0.9793, 0.9824, 0.4597], ["O", 0.8013, 0.8247, 0.4439], ["O", 0.2546, 0.0023, 0.9564], ["O", 0.2288, 0.513, 0.4903], ["O", 0.3611, 0.274, 0.6958], ["Ti", 0.908, 0.7723, 0.6552], ["B", 0.1845, 0.6308, 0.4785], ["Ti", 0.5612, 0.5343, 0.6717], ["O", 0.3115, 0.4249, 0.8295], ["O", 0.8809, 0.3721, 0.9811], ["O", 0.3225, 0.9483, 0.4316], ["O", 0.0805, 0.5204, 0.6056], ["O", 0.7132, 0.5355, 0.95], ["O", 0.4731, 0.7811, 0.7498], ["B", 0.5473, 0.775, 0.7185], ["O", 0.8562, 0.5361, 0.4925], ["B", 0.8073, 0.2302, 0.5307], ["O", 0.8157, 0.2825, 0.7769], ["B", 0.1914, 0.1222, 0.511], ["B", 0.1781, 0.2251, 0.7861], ["O", 0.5618, 0.1034, 0.5176], ["O", 0.5409, 0.5545, 0.8781], ["Ti", 0.918, 0.8934, 0.9215], ["O", 0.3094, 0.3058, 0.4521], ["Ti", 0.6919, 0.553, 0.4744], ["O", 0.7271, 0.7099, 0.4972], ["B", 0.4563, 0.1441, 0.6043], ["O", 0.8, 0.0168, 0.9441], ["O", 0.2626, 0.358, 0.6046], ["O", 0.1147, 0.5572, 0.8684], ["Ti", 0.7571, 0.7745, 0.845], ["B", 0.7214, 0.8846, 0.695], ["O", 0.7748, 0.9914, 0.6897], ["O", 0.6563, 0.6219, 0.4251], ["B", 0.5713, 0.5489, 0.8411], ["O", 0.913, 0.1067, 0.6264], ["O", 0.3651, 0.8475, 0.5663], ["O", 0.7191, 0.6932, 0.5809], ["O", 0.6125, 0.2202, 0.7427], ["O", 0.8908, 0.8967, 0.6215], ["O", 0.2279, 0.1436, 0.8115], ["O", 0.5191, 0.514, 0.4657], ["B", 0.9689, 0.5509, 0.6079], ["O", 0.8521, 0.1565, 0.5028], ["O", 0.2439, 0.3001, 0.7654], ["Ti", 0.0439, 0.6888, 0.8511], ["O", 0.2409, 0.8412, 0.6411], ["O", 0.0404, 0.1917, 0.5746], ["O", 0.6359, 0.2095, 0.4623], ["O", 0.4724, 0.2274, 0.7931], ["O", 0.1231, 0.1198, 0.9978], ["O", 0.7122, 0.206, 0.5529], ["O", 0.9366, 0.713, 0.5462], ["O", 0.5599, 0.0134, 0.4567], ["O", 0.0791, 0.2393, 0.637], ["O", 0.154, 0.0242, 0.588], ["B", 0.2267, 0.8151, 0.8156], ["B", 0.1269, 0.1618, 0.664], ["Ti", 0.2786, 0.3672, 0.4987], ["O", 0.45, 0.6736, 0.5374], ["Ti", 0.1411, 0.1383, 0.9435], ["Ti", 0.239, 0.5202, 0.6258], ["O", 0.1329, 0.7404, 0.8106], ["O", 0.0905, 0.0609, 0.5225], ["O", 0.2677, 0.0654, 0.4867], ["O", 0.4545, 0.1707, 0.6439], ["B", 0.5875, 0.1101, 0.478], ["O", 0.79, 0.2302, 0.9388], ["B", 0.9117, 0.0018, 0.6057], ["O", 0.8917, 0.6905, 0.8361], ["O", 0.4191, 0.4287, 0.7381], ["O", 0.8282, 0.247, 0.699], ["Ti", 0.6199, 0.6253, 0.9211]]}, "structure_after_r2scan": {"lattice_angstrom": [[11.336, 0.0, 0.0], [0.0, 11.336, 0.0], [0.0, 0.0, 34.286]], "sites_fractional": [["Ga", 0.0229, 0.0149, 0.4094], ["Ga", 0.2493, 0.2397, 0.4065], ["Ga", 0.0371, 0.5084, 0.4159], ["Ga", 0.2397, 0.7518, 0.4188], ["Ga", 0.479, 0.988, 0.4127], ["Ga", 0.7251, 0.2659, 0.4225], ["Ga", 0.5147, 0.5351, 0.4096], ["Ga", 0.7406, 0.7423, 0.4033], ["As", 0.1271, 0.3733, 0.37], ["As", 0.3873, 0.1287, 0.368], ["As", 0.1241, 0.8686, 0.3709], ["As", 0.3689, 0.6387, 0.3728], ["As", 0.6182, 0.3788, 0.3728], ["As", 0.869, 0.1381, 0.3793], ["As", 0.6137, 0.8767, 0.3695], ["As", 0.8888, 0.6191, 0.3733], ["Ga", 0.9945, 0.2486, 0.3315], ["Ga", 0.2517, 0.9991, 0.331], ["Ga", 0.9989, 0.7476, 0.3299], ["Ga", 0.2537, 0.5021, 0.3309], ["Ga", 0.5053, 0.2559, 0.3287], ["Ga", 0.7513, 0.0055, 0.3331], ["Ga", 0.4971, 0.7495, 0.3288], ["Ga", 0.7542, 0.4997, 0.3322], ["As", 0.125, 0.125, 0.2893], ["As", 0.375, 0.375, 0.2893], ["As", 0.125, 0.625, 0.2893], ["As", 0.375, 0.875, 0.2893], ["As", 0.625, 0.125, 0.2893], ["As", 0.875, 0.375, 0.2893], ["As", 0.625, 0.625, 0.2893], ["As", 0.875, 0.875, 0.2893], ["Ga", 0.0, 0.0, 0.248], ["Ga", 0.25, 0.25, 0.248], ["Ga", 0.0, 0.5, 0.248], ["Ga", 0.25, 0.75, 0.248], ["Ga", 0.5, 0.0, 0.248], ["Ga", 0.75, 0.25, 0.248], ["Ga", 0.5, 0.5, 0.248], ["Ga", 0.75, 0.75, 0.248], ["As", 0.125, 0.375, 0.2067], ["As", 0.375, 0.125, 0.2067], ["As", 0.125, 0.875, 0.2067], ["As", 0.375, 0.625, 0.2067], ["As", 0.625, 0.375, 0.2067], ["As", 0.875, 0.125, 0.2067], ["As", 0.625, 0.875, 0.2067], ["As", 0.875, 0.625, 0.2067], ["Ga", 0.0, 0.25, 0.1653], ["Ga", 0.25, 0.0, 0.1653], ["Ga", 0.0, 0.75, 0.1653], ["Ga", 0.25, 0.5, 0.1653], ["Ga", 0.5, 0.25, 0.1653], ["Ga", 0.75, 0.0, 0.1653], ["Ga", 0.5, 0.75, 0.1653], ["Ga", 0.75, 0.5, 0.1653], ["As", 0.125, 0.125, 0.124], ["As", 0.375, 0.375, 0.124], ["As", 0.125, 0.625, 0.124], ["As", 0.375, 0.875, 0.124], ["As", 0.625, 0.125, 0.124], ["As", 0.875, 0.375, 0.124], ["As", 0.625, 0.625, 0.124], ["As", 0.875, 0.875, 0.124], ["Ga", 0.9963, 0.9972, 0.0823], ["Ga", 0.2543, 0.2495, 0.0843], ["Ga", 0.997, 0.5019, 0.0835], ["Ga", 0.2505, 0.7491, 0.0833], ["Ga", 0.5062, 0.9967, 0.0822], ["Ga", 0.7465, 0.252, 0.0823], ["Ga", 0.5041, 0.4945, 0.0819], ["Ga", 0.7514, 0.7488, 0.0812], ["As", 0.1324, 0.3813, 0.0437], ["As", 0.3838, 0.1309, 0.0444], ["As", 0.1159, 0.8632, 0.0425], ["As", 0.3821, 0.626, 0.0414], ["As", 0.623, 0.3703, 0.0384], ["As", 0.865, 0.1208, 0.0413], ["As", 0.6345, 0.8782, 0.0378], ["As", 0.8709, 0.616, 0.04], ["Ga", 0.0106, 0.2437, 0.0106], ["Ga", 0.24, 0.0104, 0.015], ["Ga", 0.0082, 0.723, 0.9989], ["Ga", 0.2175, 0.543, 0.0075], ["Ga", 0.508, 0.234, 0.9964], ["Ga", 0.72, 0.0343, 0.9939], ["Ga", 0.4928, 0.7635, 0.0009], ["Ga", 0.7667, 0.4736, 0.9975], ["O", 0.3288, 0.5799, 0.571], ["B", 0.9874, 0.2077, 0.6071], ["Ti", 0.4478, 0.5493, 0.5146], ["O", 0.376, 0.8659, 0.986], ["O", 0.5529, 0.4719, 0.8145], ["O", 0.125, 0.2999, 0.8675], ["B", 0.7749, 0.8174, 0.4811], ["O", 0.0533, 0.7627, 0.68], ["O", 0.2684, 0.7336, 0.4703], ["O", 0.9141, 0.7867, 0.9602], ["O", 0.7252, 0.4666, 0.77], ["O", 0.2632, 0.1631, 0.6526], ["O", 0.9104, 0.3051, 0.6025], ["B", 0.2571, 0.0276, 0.4452], ["B", 0.6606, 0.5129, 0.7964], ["Ti", 0.7549, 0.3276, 0.7339], ["B", 0.4629, 0.7693, 0.5612], ["B", 0.4278, 0.3939, 0.7038], ["O", 0.1016, 0.6402, 0.5036], ["B", 0.624, 0.1368, 0.5504], ["B", 0.0672, 0.7061, 0.5335], ["O", 0.0815, 0.1069, 0.6874], ["O", 0.8785, 0.4903, 0.5739], ["Ti", 0.9301, 0.1463, 0.7868], ["O", 0.1695, 0.0956, 0.4254], ["O", 0.5271, 0.7462, 0.5943], ["B", 0.0759, 0.0647, 0.5602], ["Ti", 0.212, 0.7348, 0.6739], ["O", 0.2142, 0.8976, 0.8432], ["Ti", 0.2383, 0.8711, 0.5827], ["O", 0.2976, 0.8405, 0.9195], ["O", 0.9296, 0.6153, 0.6266], ["O", 0.8099, 0.9013, 0.5076], ["O", 0.5474, 0.711, 0.9544], ["B", 0.6955, 0.995, 0.8037], ["O", 0.997, 0.228, 0.9501], ["Ti", 0.2285, 0.2102, 0.5903], ["O", 0.1511, 0.6046, 0.4358], ["O", 0.4346, 0.3324, 0.9614], ["O", 0.2897, 0.7676, 0.7192], ["O", 0.6752, 0.6128, 0.8237], ["O", 0.7141, 0.4376, 0.6955], ["O", 0.8571, 0.9123, 0.8662], ["Ti", 0.9117, 0.0952, 0.6933], ["O", 0.852, 0.3216, 0.5347], ["B", 0.8846, 0.2771, 0.9543], ["O", 0.9832, 0.0747, 0.8399], ["B", 0.8636, 0.0351, 0.853], ["O", 0.1353, 0.7809, 0.5559], ["O", 0.5815, 0.1456, 0.5877], ["O", 0.7962, 0.0558, 0.8163], ["O", 0.4719, 0.4643, 0.6753], ["Ti", 0.808, 0.6318, 0.5405], ["Ti", 0.9355, 0.9987, 0.5025], ["O", 0.643, 0.8733, 0.7141], ["B", 0.6262, 0.6817, 0.6017], ["B", 0.3689, 0.2195, 0.6632], ["Ti", 0.22, 0.4301, 0.8703], ["O", 0.308, 0.8488, 0.7839], ["B", 0.3336, 0.3321, 0.941], ["O", 0.2409, 0.5932, 0.6541], ["O", 0.2293, 0.2238, 0.5258], ["O", 0.3015, 0.4229, 0.9164], ["O", 0.0883, 0.2045, 0.7884], ["Ti", 0.1744, 0.9112, 0.894], ["O", 0.9304, 0.0554, 0.7455], ["O", 0.5952, 0.1155, 0.9771], ["O", 0.249, 0.2448, 0.9458], ["O", 0.6118, 0.0564, 0.7845], ["B", 0.584, 0.1712, 0.7751], ["O", 0.6335, 0.6072, 0.6324], ["B", 0.8798, 0.3662, 0.5704], ["O", 0.9766, 0.4115, 0.4539], ["B", 0.3168, 0.8986, 0.9539], ["O", 0.3723, 0.1403, 0.5831], ["Ti", 0.1302, 0.1541, 0.8476], ["Ti", 0.4039, 0.3557, 0.7884], ["O", 0.7635, 0.4045, 0.4523], ["O", 0.125, 0.6315, 0.9786], ["O", 0.9665, 0.9966, 0.5631], ["O", 0.7321, 0.736, 0.8938], ["O", 0.0417, 0.9794, 0.9296], ["B", 0.3564, 0.8073, 0.7495], ["O", 0.4232, 0.3875, 0.5245], ["O", 0.7955, 0.767, 0.682], ["O", 0.6266, 0.53, 0.5239], ["O", 0.8221, 0.1156, 0.8821], ["O", 0.5855, 0.6681, 0.7147], ["B", 0.8709, 0.4426, 0.468], ["O", 0.0509, 0.7944, 0.8897], ["O", 0.6891, 0.8774, 0.8124], ["O", 0.1883, 0.0791, 0.8916], ["B", 0.8018, 0.1147, 0.9203], ["O", 0.995, 0.956, 0.458], ["O", 0.7872, 0.836, 0.4429], ["O", 0.2556, 0.0031, 0.9594], ["O", 0.2773, 0.5272, 0.4916], ["O", 0.3676, 0.2924, 0.6942], ["Ti", 0.9234, 0.7574, 0.6507], ["B", 0.1995, 0.6308, 0.4771], ["Ti", 0.6097, 0.547, 0.6806], ["O", 0.321, 0.4223, 0.8306], ["O", 0.8818, 0.3641, 0.9818], ["O", 0.3216, 0.9414, 0.4276], ["O", 0.0819, 0.5215, 0.5893], ["O", 0.7204, 0.5326, 0.9504], ["O", 0.4753, 0.8157, 0.7475], ["B", 0.5684, 0.783, 0.7246], ["O", 0.8478, 0.5338, 0.4932], ["B", 0.8242, 0.2059, 0.5257], ["O", 0.8547, 0.2768, 0.7756], ["B", 0.2075, 0.1176, 0.508], ["B", 0.2101, 0.2105, 0.7869], ["O", 0.5575, 0.1155, 0.5185], ["O", 0.5483, 0.5659, 0.8804], ["Ti", 0.9179, 0.8862, 0.9213], ["O", 0.309, 0.3072, 0.4507], ["Ti", 0.6794, 0.5518, 0.4754], ["O", 0.7308, 0.7117, 0.4962], ["B", 0.4727, 0.1595, 0.6035], ["O", 0.8005, 0.0107, 0.9427], ["O", 0.2745, 0.354, 0.5983], ["O", 0.1137, 0.5515, 0.8663], ["Ti", 0.7715, 0.7742, 0.8443], ["B", 0.7473, 0.8733, 0.6941], ["O", 0.8029, 0.9764, 0.6856], ["O", 0.6489, 0.6238, 0.4252], ["B", 0.5815, 0.5537, 0.844], ["O", 0.9314, 0.0976, 0.6229], ["O", 0.384, 0.8615, 0.5631], ["O", 0.7253, 0.6967, 0.5792], ["O", 0.6352, 0.2273, 0.7438], ["O", 0.9162, 0.8865, 0.6189], ["O", 0.2605, 0.1451, 0.8167], ["O", 0.5054, 0.519, 0.4643], ["B", 0.9694, 0.5431, 0.5983], ["O", 0.885, 0.1504, 0.4966], ["O", 0.2729, 0.2868, 0.7658], ["Ti", 0.053, 0.6871, 0.8488], ["O", 0.2484, 0.8299, 0.633], ["O", 0.0528, 0.1864, 0.5704], ["O", 0.6498, 0.2012, 0.4634], ["O", 0.5005, 0.2299, 0.7962], ["O", 0.1193, 0.1196, 0.9993], ["O", 0.7445, 0.1481, 0.5478], ["O", 0.9472, 0.7029, 0.5438], ["O", 0.5456, 0.0165, 0.4587], ["O", 0.0897, 0.2378, 0.6326], ["O", 0.1706, 0.0239, 0.5848], ["B", 0.2247, 0.8255, 0.8106], ["B", 0.1404, 0.168, 0.6613], ["Ti", 0.2929, 0.3634, 0.4984], ["O", 0.4708, 0.7035, 0.528], ["Ti", 0.139, 0.133, 0.9452], ["Ti", 0.2412, 0.5163, 0.605], ["O", 0.1496, 0.7311, 0.809], ["O", 0.109, 0.0533, 0.5192], ["O", 0.2813, 0.0663, 0.4819], ["O", 0.4677, 0.1974, 0.642], ["B", 0.586, 0.1107, 0.4787], ["O", 0.7893, 0.2234, 0.9388], ["B", 0.9318, 0.9925, 0.6025], ["O", 0.9034, 0.6942, 0.8307], ["O", 0.4414, 0.4259, 0.7422], ["O", 0.8468, 0.2345, 0.698], ["Ti", 0.6367, 0.6322, 0.9222]]}, "definitions": "The barrier for holes is the channel's valence edge less the insulator's, and that for electrons is the insulator's conduction edge less the channel's. By our own rule, the glass's valence edge passes over one filled level for every 20 anions, which in oxides usually puts it 0.2 to 0.7 eV under the highest, and with nitrogen can put it further. Its conduction edge passes over up to as many empty levels that are spread over fewer than ten atoms.", "run_times": ["r²SCAN and HSE06 on the channel's crystal in our DFT code (8 atoms): 46 s on 16 vCPUs (Intel Xeon).", "melt, quench and vibrations of the glass with PET-MAD, 6 runs (116 atoms): 2,432 to 7,744 s each on 4 vCPUs (AMD EPYC).", "r²SCAN relaxation of the glass in our DFT code, 6 runs (116 atoms): 230 to 611 s each on 16 vCPUs (AMD EPYC, Intel Xeon).", "levels of the glass in our DFT code, once with HSE06 and twice with dielectric-dependent PBE0, 6 runs (116 atoms): 297 to 753 s each on 16 vCPUs (AMD EPYC, Intel Xeon).", "melt and quench of the insulator on the channel with PET-MAD, 10 runs (254 atoms): 1,194 to 2,046 s each on 16 vCPUs (AMD EPYC, Intel Xeon).", "r²SCAN relaxation of the stack in our DFT code, 10 runs (254 atoms): 349 to 674 s each on 16 vCPUs (AMD EPYC, Intel Xeon)."]}